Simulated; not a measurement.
{"material": "amorphous Si₇₃P₁₆B₁₁ oxide", "nominal_atomic_percent": {"B": 3.64, "O": 66.94, "P": 5.29, "Si": 24.13}, "how_its_cells_were_made": "The learned potential PET-MAD-S 1.6 cooled 6 melts of about 100 atoms (starting temperature 4500 K) at 120 K/ps, with its pressure corrected to DFT's, to 45% of their starting temperature, and then to 300 K in a few ps. VASP, in r²SCAN+rVV10 without spin, then relaxed each glass's atoms and volume at 0 K. Springs kept the hot anions from pairing. So fast a quench leaves more disorder than a real glass has, and the composition may really crystallise or unmix.", "cell": "Number 3 of 6. One cell's values scatter about the glass's.", "atoms_in_the_cell": {"B": 3, "O": 65, "P": 5, "Si": 24}, "structure": {"method": "A learned potential's quench, last relaxed in r²SCAN+rVV10 by our DFT code.", "cubic_cell_side_angstrom": 11.312, "positions_angstrom": {"B": [[4.1, 4.18, 6.76], [9.05, 9.2, 1.8], [9.56, 10.91, 9.35]], "O": [[2.06, 1.44, 1.74], [10.32, 4.51, 7.68], [7.03, 6.53, 7.93], [0.89, 4.25, 5.82], [8.97, 0.77, 4.42], [8.45, 10.88, 8.6], [1.73, 6.4, 10.76], [1.58, 10.54, 2.82], [5.13, 3.4, 9.61], [3.47, 3.45, 7.74], [2.87, 4.19, 10.0], [7.01, 8.59, 9.47], [10.41, 0.32, 6.47], [9.31, 5.68, 9.87], [3.82, 0.46, 6.57], [9.67, 10.2, 10.48], [3.22, 1.67, 9.49], [5.27, 4.82, 7.0], [10.83, 0.79, 2.54], [1.45, 8.28, 3.98], [9.91, 5.35, 5.19], [6.56, 2.19, 0.28], [1.81, 10.58, 5.37], [4.9, 7.22, 9.02], [6.05, 3.89, 2.21], [10.66, 0.4, 8.94], [2.01, 3.86, 3.42], [0.54, 8.68, 10.45], [0.1, 6.66, 8.73], [7.65, 3.72, 9.78], [2.41, 7.87, 8.69], [8.46, 7.25, 4.39], [10.76, 10.07, 4.23], [4.24, 9.63, 8.07], [3.94, 7.53, 3.97], [8.18, 4.91, 3.4], [0.25, 4.35, 10.04], [4.71, 9.58, 5.48], [8.06, 8.31, 1.56], [10.32, 8.97, 1.3], [4.94, 1.41, 2.49], [5.68, 7.18, 5.8], [10.02, 2.81, 5.69], [2.09, 1.94, 5.21], [0.59, 10.95, 0.42], [3.73, 9.03, 10.58], [8.06, 4.91, 0.81], [0.23, 9.71, 7.66], [1.31, 0.74, 7.44], [5.51, 8.83, 1.15], [6.65, 1.36, 9.06], [2.97, 8.52, 1.73], [6.27, 10.95, 7.1], [3.51, 4.2, 5.53], [6.27, 8.67, 3.62], [6.74, 6.19, 10.33], [6.35, 6.47, 2.16], [1.68, 4.31, 1.04], [8.78, 10.34, 2.51], [8.06, 1.5, 6.84], [2.24, 6.16, 2.57], [7.51, 5.25, 5.73], [4.07, 2.55, 0.65], [11.21, 5.12, 2.68], [3.82, 10.96, 0.96]], "P": [[0.03, 11.16, 7.63], [3.64, 3.04, 9.27], [6.47, 7.26, 9.21], [8.53, 5.82, 4.64], [1.32, 4.9, 2.45]], "Si": [[2.63, 7.66, 3.05], [9.34, 1.37, 5.87], [10.64, 5.28, 9.06], [2.11, 3.54, 5.02], [1.61, 4.8, 10.8], [0.91, 0.31, 1.85], [4.02, 9.35, 0.81], [7.35, 0.5, 7.9], [7.16, 5.08, 2.13], [6.5, 2.62, 10.03], [10.62, 4.22, 6.12], [10.97, 9.69, 11.31], [5.51, 2.58, 1.47], [3.83, 8.48, 9.09], [9.83, 11.15, 3.43], [3.63, 1.17, 1.46], [1.04, 9.83, 4.16], [5.17, 8.25, 4.71], [7.97, 5.12, 10.53], [1.17, 7.46, 9.64], [6.33, 5.96, 6.58], [2.29, 0.61, 6.12], [6.56, 8.09, 2.14], [4.77, 10.48, 6.82]]}}, "density": {"method": "The volume that VASP's r²SCAN+rVV10 gave after the learned potential's quench.", "known_error": "It was 4% from the measured density (root mean square) in 45 oxide glasses and dense films.", "g_per_cm3": 2.18}, "thermal_conductivity": {"method": "Calculated by the harmonic theory of Allen and Feldman, in r²SCAN+rVV10 without spin, by our plane-wave PAW DFT code. That relaxed the cell's atoms again at its volume, to 0.003 eV/Å, and found its force constants by perturbation theory, at 500 eV and Γ. They were interpolated to 4×4×4 wavevectors, with the long-ranged forces of the Born charges. A mode's diffusivity sums its couplings to the others by the heat flux, and we gave that sum's delta function a Gaussian's standard deviation of 1.6 meV, which is four spacings of the lower half of the modes. The modes have Bose–Einstein statistics, and the structure is frozen at every temperature. Anharmonicity, the long free paths of sound waves, any electrons' heat and a film's interfaces are left out.", "known_error": "It usually reads low, and it failed its check on films. For about 55 bulk oxide glasses at room temperature, it gave a median 0.8 of the measured value, and 0.65 to 1.1 for eight in ten. About a quarter of those were measured as diffusivities, which we multiplied by our own heat capacities. For 19 oxide and nitride films the median was 0.8 too, but that range was 0.5 to 1.6, and it predicted the changes between one laboratory's films no better than assuming none. In–Zn and In–Ga–Zn oxides read 0.45 to 0.75, and no oxide of Hf or Zr could be checked. Other temperatures are nearly unchecked, and the cold values can be much lower still, as Si₃N₄'s was at 100 K.", "cautions": ["Some of these results are doubtful; see the notes after them."], "at_300_k_w_per_m_k": 0.886, "along_x_y_and_z_at_300_k_w_per_m_k": [0.902, 0.765, 0.989], "by_temperature_w_per_m_k": {"100 K": 0.451, "150 K": 0.619, "200 K": 0.737, "250 K": 0.822, "300 K": 0.886, "400 K": 0.974, "500 K": 1.03, "600 K": 1.07}, "notes_on_the_results": {"cautions": ["In this cell, some interpolated modes away from Γ are imaginary, and are left out."]}}, "dielectric_response": {"method": "Perturbation theory in r²SCAN+rVV10 by our DFT code, on a shifted 2×2×2 mesh, with the ions' part from the harmonic modes at Γ. One soft mode can dominate that part in a cell.", "known_error": "These weren't themselves checked against measurements. In 356 oxide cells both constants were a median 2% above those of a method in VASP, whose static constant erred by about 25% against measured oxides. That one was 1.6 to 1.8 times too high for five of nine films with much La or Zr, and only 0.4 to 0.6 of the four highest measured constants, those of Nb₂O₅, SrTa₂O₆, LaLuO₃ and a bismuth borate.", "electronic_dielectric_constant": 2.13, "static_dielectric_constant": 3.84, "mean_born_charges_e": {"B": 2.26, "O": -1.57, "P": 3.39, "Si": 3.26}}, "run_times": ["r²SCAN+rVV10 relaxation, perturbation theory with a field and Allen–Feldman sums in our DFT code (97 atoms): 444 s on 16 vCPUs (AMD EPYC)."]}